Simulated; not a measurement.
{"formula": "Ti8C5O3", "space_group": "R-3m", "property": "relaxed structure and formation energy", "method": {"name": "r²SCAN", "program": "dft", "known_error": "On alloys and other crystals with few anions or none in our tests, it missed measured formation enthalpies by 0.05 eV per atom and volumes by 1.5% on average. Its competing phases and elements may have used one too. Put on one zero, their energies agreed within 0.13 meV per atom in nine of ten, but about one magnetic run in fifty ended in another state."}, "notes": ["A learned potential took the relaxation's first steps, and DFT finished it. No distortion of lower symmetry was looked for, except any that an order of spins or orbitals brings, so the crystal may be unstable against one.", "The hull is built from a list of measured and predicted phases of these elements, in the same method. Most of those were relaxed by a learned potential and then loosely by DFT, which in a few left the potential's cell as it was.", "In our tests the cohesive energies of 22 transition metals missed by 0.4 eV per atom on average, and a compound carries its elements' errors in proportion.", "The states at the Fermi level are averaged over about 0.1 eV.", "A label such as Ti1 counts that element's sites, in the structure's order.", "The formation energy is relative to ω-Ti (lower in r²SCAN than its usual form), graphite and O₂ molecules.", "Our list of phases has no other structure of this formula, so none was compared."], "values": {"formation_energy_eV_per_atom": -1.731, "energy_above_hull_meV_per_atom": 5, "cohesive_energy_eV_per_atom": 6.98, "band_gap_eV": 0.0, "states_at_fermi_level_per_eV_per_atom": 0.34, "unenhanced_sommerfeld_coefficient_mJ_per_K2_per_mol_of_atoms": 0.81, "density_g_per_cm3": 5.1, "volume_Å3_per_atom": 9.99, "magnetic_order": "none", "dimensions_of_bonding": 3, "is_polar": false, "nearest_neighbours_Å": {"Ti–C": 2.09, "Ti–O": 2.2}, "neighbours": {"Ti1": "3 C at 2.09 Å and 3 O at 2.22 Å [TiC₃O₃ octahedron, angles 86 to 93°]", "Ti2": "4 C (2 at 2.11, 1 at 2.15 and 1 at 2.16 Å) and 2 O at 2.20 Å [TiC₄O₂ octahedron]", "C1": "6 Ti at 2.15 Å", "C2": "6 Ti at 2.16 Å", "C3": "6 Ti (2 at 2.09 and 4 at 2.11 Å)", "O": "6 Ti (4 at 2.20 and 2 at 2.22 Å)"}, "shortest_distances_of_other_pairs_Å": {"Ti–Ti": 2.9}, "lowest_mixture_of_other_formulas": [{"formula": "Ti3C2O", "space_group": "C2/m", "share_of_atoms": 0.75, "formation_energy_eV_per_atom": -1.662, "structure_is_by_analogy": true}, {"formula": "Ti2CO", "space_group": "R-3m", "share_of_atoms": 0.25, "formation_energy_eV_per_atom": -1.957, "structure_is_from": "our own calculations"}], "energy_above_that_mixture_meV_per_atom": 5}, "structure": {"cell": {"a": 6.072, "c": 15.021}, "sites": [["Ti", "6c", 0, 0, 0.2426], ["Ti", "18h", 0.1628, 0.8372, 0.0871], ["C", "3a", 0, 0, 0], ["C", "3b", 0, 0, 0.5], ["C", "9d", 0.5, 0, 0.5], ["O", "9e", 0.5, 0, 0]], "relaxed_in": "r²SCAN", "before_relaxation": {"source": "a guess, made by putting other elements into another crystal's structure, and relaxing or resizing it with learned potentials", "space_group": "R-3m", "cell": {"a": 6.058, "c": 15.074}, "sites": [["Ti", "6c", 0, 0, 0.2432], ["Ti", "18h", 0.1635, 0.8365, 0.0869], ["C", "3a", 0, 0, 0], ["C", "3b", 0, 0, 0.5], ["C", "9d", 0.5, 0, 0.5], ["O", "9e", 0.5, 0, 0]]}}, "notes_on_the_results": {"notes": ["The relaxed crystal is itself among the listed phases, one built by analogy with a form of Ti₈C₄O₃N.", "No lower state came from starting with parallel spins."]}, "run_times": {"relaxation_and_ground_state": ["The learned potential PET-MAD, first guess at the structure, which DFT may not use (16 atoms): 15 s on 4 vCPUs (Intel Xeon).", "r²SCAN single point, 5 runs (16 atoms): from 7 s (6×6×6 k-mesh, light settings) to 19 s (8×8×8 k-mesh) on 4 vCPUs (AMD EPYC), summing to 67 s.", "r²SCAN relaxation (16 atoms, 6×6×6 k-mesh, 5 steps): 8 s on 16 vCPUs (AMD EPYC).", "r²SCAN single point with band energies (16 atoms, 7×7×7 k-mesh, bands at 162 k-points): 10 s on 16 vCPUs (AMD EPYC).", "Together these used 10 vCPU-minutes."]}}